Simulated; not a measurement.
{"formula": "Ca2Pd2Ag3", "space_group": "C2/m", "property": "plasma frequency and Fermi velocity", "method": {"name": "r²SCAN", "program": "The DFT code and BoltzTraP2 26.3.1", "known_error": "In our tests on 28 metals, its plasma frequencies missed the measured ones by 13% in the median and were mostly too high, most of all in the magnets Fe and FeSn, at 1.7 and 2.6 times the measured."}, "notes": ["BoltzTraP2 interpolated the bands from 3333 irreducible k-points. The sums over the Fermi surface are at 300 K, without spin–orbit coupling. The plasma frequency is Drude's, unscreened. All electrons are taken to have one mean free path λ, which isn't calculated. Correlations that make electrons heavier are left out."], "values": {"plasma_frequency_eV": 4.5, "rms_fermi_velocity_1e5_m_per_s": 7.02, "resistivity_times_mean_free_path_1e-16_ohm_m2": 17.8, "lowest_plasma_frequency_eV": 4.14, "highest_plasma_frequency_eV": 4.97, "resistivity_times_mean_free_path_along_best_axis_1e-16_ohm_m2": 14.6, "resistivity_times_mean_free_path_along_worst_axis_1e-16_ohm_m2": 20.9}, "structure": {"cell": {"a": 9.929, "b": 4.139, "c": 7.113, "beta": 97.05}, "sites": [["Ca", "4i", 0.3776, 0, 0.6659], ["Pd", "4i", 0.0897, 0, 0.6538], ["Ag", "2a", 0, 0, 0], ["Ag", "4i", 0.3108, 0, 0.1088]], "relaxed_in": "r²SCAN", "starting_structure": "a calculated one from the Alexandria database"}, "ground_state": {"method": "r²SCAN", "program": "dft", "energy_above_hull_meV_per_atom": 43, "magnetic_order": "none"}, "notes_on_the_results": {"notes": ["The plasma frequency is 4.97 eV at 15° from [101], 4.35 along b and 4.14 at 3° from [10−1], with a root mean square of 4.50. On their own k-mesh, these sums have 0.33 states per eV and atom at the Fermi level.", "The resistivity times λ is 14.6 × 10⁻¹⁶ Ω m² at 21° from [101], 19.0 along b and 20.9 at 2° from [10−1], with a harmonic mean of 17.8."]}, "run_times": {"this_property": ["r²SCAN single point with band energies, 9 runs (7 atoms, 320 k-points): from 11 s (bands at 164 k-points) to 21 s (bands at 1,057 k-points) on 16 vCPUs (AMD EPYC), summing to 2.5 min.", "BoltzTraP2, band interpolation and Boltzmann transport, 3 runs (7 atoms, 4 bands): from 8 s (164 irreducible k-points) to 8 s (1,057 irreducible k-points) on 4 vCPUs (AMD EPYC), summing to 24 s.", "BoltzTraP2, band interpolation and Boltzmann transport (7 atoms, 4 bands, 3,333 irreducible k-points): 28 s on 32 vCPUs (AMD EPYC).", "Together these used 57 vCPU-minutes."]}}